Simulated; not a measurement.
{"formula": "Ti5C4O", "space_group": "R-3m", "property": "surface energy and work function", "of": {"face": "(1 0 -1 1)", "terminations": ["Ti, with C at 0.80 Å, Ti at 1.05 Å, Ti at 1.59 Å, C at 1.86 Å and C at 2.38 Å beneath it as cut", "Ti, with C at 0.80 Å, Ti at 1.59 Å, O at 1.86 Å and C at 2.39 Å beneath it as cut"]}, "method": {"name": "r²SCAN on a slab", "program": "dft", "known_error": "In our r²SCAN tests, work functions were 0.2 eV too low on average and up to 0.7 (37 faces of 16 crystals), and five elements' mean surface energies within 21% of measurement; compounds' are untested."}, "notes": ["The surface stress is rough: in our test on one face of a metal, it went from 0.8 to 1.9 N/m with the mesh and the thickness.", "The cut isn't flat, but goes round some atoms.", "The cut breaks 23.5 Ti–C (2.07 to 2.21 Å) and 10.5 Ti–O (2.23 Å) bonds per nm², for the two new faces together.", "The slab's two sides differ, so its energy and stress are their means, and any pair of numbers is in the order of the terminations.", "The slab is bare and stoichiometric. A learned potential (PET-OMat) chose its cut and starting positions, from which r²SCAN relaxed it, with its middle held. A reconstruction may have been missed, and no other thickness was tried."], "caution": "The crystal's structure or ground state is in some doubt; see the notes after the results.", "values": {"mean_surface_energy_J_per_m2": 3.0, "work_function_eV": [3.66, 3.66], "mean_tensile_surface_stress_averaged_over_directions_N_per_m": 1.0, "outer_atoms_move_out_from_slab_middle_A": [{"Ti": -0.21}, {"Ti": -0.4}]}, "structure": {"cell": {"a": 3.058, "c": 37.432}, "sites": [["Ti", "3a", 0, 0, 0], ["Ti", "6c", 0, 0, 0.2031], ["Ti", "6c", 0, 0, 0.3988], ["C", "6c", 0, 0, 0.1011], ["C", "6c", 0, 0, 0.2999], ["O", "3b", 0, 0, 0.5]], "relaxed_in": "r²SCAN", "starting_structure": "a calculated one, made by putting other elements into a structure from the Materials Project or the Crystallography Open Database and relaxing it with the learned potential PET-OMat", "slab": {"atoms": 40, "thickness_A": 10.6, "surface_cell": {"a": 3.06, "b": 12.6, "gamma": 97.0}}}, "ground_state": {"method": "r²SCAN", "program": "dft", "energy_above_hull_meV_per_atom": 38, "magnetic_order": "none"}, "notes_on_the_results": {"notes": ["The remaining notes are on the crystal's structure and ground state.", "Another structure of this formula, one built by analogy with a form of Hf₅C₄O, in space group C2/m, lies 31 meV per atom below the crystal."]}, "run_times": {"this_property": ["The learned potential PET-OMat, first guess at the structure, which DFT may not use (10 atoms): 14 s on 4 vCPUs (Intel Xeon).", "The learned potential PET-OMat, screening and relaxations of candidate slabs, 3 runs (at most 112 atoms): from 36 s (1 face) to 2.7 min (14 faces) on 16 vCPUs (AMD EPYC), summing to 4.4 min.", "r²SCAN relaxation in a fixed cell, 3 runs (cell with vacuum, 6 steps): from 25 s (20 atoms, 84 k-points) to 57 s (40 atoms, 36 k-points) on 16 vCPUs (AMD EPYC), summing to 1.8 min.", "r²SCAN single point, 4 runs: from 26 s (10 atoms, 2,250 k-points) to 82 s (40 atoms, 90 k-points, cell with vacuum) on 16 vCPUs, summing to 3.4 min.", "r²SCAN single point, 2 runs: 45 s (20 atoms, 198 k-points, cell with vacuum) and 98 s (10 atoms, 2,160 k-points) on 4 vCPUs (Intel Xeon 6975P-C).", "Together these used 2.8 vCPU-hours.", "These runs were for 3 cuts of its faces together."]}}